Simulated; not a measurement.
{"property": "core-level binding energies and their shifts (XPS)", "molecule": "Sb(SiMe3)3", "molecule_name": "tris(trimethylsilyl)antimony", "structure_from": "One conformer of a single free molecule, which r²SCAN+rVV10 in our DFT code relaxed from the learned potential OrbMol's. Some such vapours are largely dimers, and some of these compounds may never have been made.", "series": ["Core levels of compounds of Sb, as free molecules, changing the ligands"], "definition": "A binding energy is the energy that takes one electron out of that atom's core shell, with the other electrons relaxed and the nuclei held, as in the main line of an X-ray photoelectron spectrum (XPS). It counts from the vacuum level. A shift is this line less the other, so that a positive one is a higher binding energy. Its initial-state part is the change in the depth of the shell's Kohn–Sham level without a hole, and its final-state part is the rest, which is negative where the hole is better screened. Satellites, multiplets and vibrations are left out.", "method": "Plane-wave PAW DFT in VASP 6.6.1, in r²SCAN, HSE06, RPBE and PBEsol, all on that one structure, with a cutoff of 450 eV, real-space projectors, Gaussian smearing of 0.05 eV and a cube 19 Å wide, with the Coulomb kernel cut off. The PAW files are Sb_d_GW, C, Si_GW and H. Each energy is the difference of two self-consistent total energies, with and without the hole (ΔSCF). The hole is spherical and has no spin, and the rest of the core is frozen. The runs have no spin. The electron leaves the molecule. With a hole the bands' fillings are held, with few or no empty bands, so VASP's warnings of too few bands and of their order are expected. The energy is minimised until a step gains under 3 meV, or for at most 40 steps (twice, if those still gain over 30), in PBEsol from the ground state's orbitals, and then in each other functional from the last one's. That aims at the state which grows out of the ground state, though where the hole pulls an empty level down, electrons can drift into it. Charges are Bader's, from critic2, and count the hole's own. They're only a rough guide to a shift, since a hole makes its atom's basin swell, and the border between two atoms of one element moves easily.", "scale": "The calculation gives only differences, so each functional is made to match one measured line of each element, which no shift depends on: Sb 3d5/2 at 528.2 eV from the Fermi level in antimony (as given by the X-Ray Data Booklet), with HSE06 made to match r²SCAN on SbH3 gas instead; C 1s at 290.84 eV in CH4 gas (as given by Wang and Chong, 2025); Si 2p3/2 at 107.1 eV in SiH4 gas (our estimate from the 107.3 eV that Ozaki et al., 2016 give for Si 2p, which we take for the doublet's centre). ", "known_errors": "Our lab check was on free molecules. r²SCAN missed 90 measured shifts between two gases or two atoms of one by 0.14 eV on average, or 7% of their mean size (HSE06 by 0.16 eV, RPBE by 0.21 eV and PBEsol by 0.17 eV), and by 0.8 at most, and had the right sign in 86 of the 86 of 0.2 eV or more. That met our own marks. It didn't cover all of this molecule's elements. The scale of Sb is set in a metallic crystal, and carries over to other materials less well. On such scales r²SCAN's binding energies of gases were off from measurements by -0.1 to +0.1 eV for Sn, -1.2 to -0.3 eV for Ti, -1.1 to -0.3 eV for Cr, +0.3 to +0.4 eV for Fe and +0.2 to +0.9 eV for Co (at most 0.3%), and no other element was tested. A distance between such a line and another element's has that error too, and shifts between like compounds should be surer. On the molecules by which we chose the PAW files, r²SCAN's shifts differed on average from those of all-electron PySCF, whose whole core relaxes, by 0.01 eV for Sb (0%; 3 molecules; 0.03 eV in the final-state part alone), 0.05 eV for C (1%; 10 molecules; 0.03 eV in the final-state part alone) and 0.18 eV for Si (7%; 6 molecules; 0.11 eV in the final-state part alone). A line also depends on its structure: bonds 0.02 Å shorter moved one molecule's Hf 4f by 0.22 eV.", "lines": [{"line": "Sb 3d5/2", "atom": "Sb1", "which_is": "Sb bonded to 3 Si", "atoms_like_it_with_itself": 1, "bond_lengths_ang": {"Si": [2.58, 2.58, 2.58]}, "binding_energy_eV": {"r²SCAN": 532.95, "HSE06": 532.99, "RPBE": 532.95, "PBEsol": 533.05}, "shifts": [{"from": "free SbH3's Sb bonded to 3 H", "eV": {"r²SCAN": -2.58, "HSE06": -2.55, "RPBE": -2.56, "PBEsol": -2.5}, "initial-state_part_in_r²SCAN_eV": -1.26, "final-state_part_in_r²SCAN_eV": -1.32}], "in_r²SCAN": {"bader_charge_without_and_with_the_hole_e": [-0.43, -0.74]}}, {"line": "C 1s", "atom": "C2", "which_is": "C bonded to 3 H and Si", "atoms_like_it_with_itself": 9, "bond_lengths_ang": {"H": [1.09, 1.09, 1.09], "Si": [1.88]}, "binding_energy_eV": {"r²SCAN": 289.54, "HSE06": 289.56, "RPBE": 289.5, "PBEsol": 289.59}, "shifts": [{"from": "free CH4's C bonded to 4 H", "eV": {"r²SCAN": -1.3, "HSE06": -1.28, "RPBE": -1.34, "PBEsol": -1.25}, "initial-state_part_in_r²SCAN_eV": -0.04, "final-state_part_in_r²SCAN_eV": -1.26}], "in_r²SCAN": {"bader_charge_without_and_with_the_hole_e": [-0.65, -1.36], "range_of_the_like_atoms'_initial-state_shifts_from_this_one_eV": [-0.08, 0.01]}}, {"line": "Si 2p3/2", "atom": "Si3", "which_is": "Si bonded to 3 C and Sb", "atoms_like_it_with_itself": 3, "bond_lengths_ang": {"C": [1.88, 1.88, 1.88], "Sb": [2.58]}, "binding_energy_eV": {"r²SCAN": 105.35, "HSE06": 105.38, "RPBE": 105.26, "PBEsol": 105.4}, "shifts": [{"from": "free SiH4's Si bonded to 4 H", "eV": {"r²SCAN": -1.75, "HSE06": -1.72, "RPBE": -1.84, "PBEsol": -1.7}, "initial-state_part_in_r²SCAN_eV": -0.35, "final-state_part_in_r²SCAN_eV": -1.4}], "in_r²SCAN": {"bader_charge_without_and_with_the_hole_e": [2.21, 1.22]}}], "agreement_of_the_functionals": {"shifts_whose_sign_they_agree_on": 3, "shifts_whose_sign_they_disagree_on": 0, "their_mean_span": "0.11 eV, or 6% of the shifts' mean size"}, "structure": {"about": "In Å. The atoms with lines are numbered.", "atoms": ["Sb1 0.00 0.00 0.00", "C2 -3.01 -1.32 1.55", "Si3 -1.20 -1.80 1.40", "C 2.80 -2.23 0.58", "Si 1.92 -1.47 -0.89", "C 3.11 -0.34 -1.79", "C 1.41 -2.84 -2.07", "H 3.12 -1.47 1.29", "H 3.70 -2.77 0.25", "H 2.17 -2.94 1.11", "H 2.63 0.15 -2.64", "H 3.97 -0.90 -2.17", "H 3.48 0.45 -1.13", "H 0.96 -2.45 -2.98", "H 0.70 -3.53 -1.61", "H 2.30 -3.42 -2.36", "C -0.42 -1.78 3.11", "C -1.10 -3.55 0.73", "H -0.91 -2.50 3.76", "H 0.64 -2.03 3.07", "H -0.51 -0.79 3.57", "H -1.51 -3.63 -0.27", "H -0.07 -3.91 0.70", "H -1.66 -4.22 1.39", "H -3.52 -1.99 2.24", "H -3.11 -0.30 1.93", "H -3.52 -1.36 0.59", "C -2.93 1.09 -1.79", "Si -1.52 -0.11 -2.08", "C -0.52 0.47 -3.56", "C -2.24 -1.80 -2.47", "H -2.56 2.10 -1.63", "H -3.60 1.11 -2.66", "H -3.53 0.80 -0.92", "H -1.17 0.55 -4.44", "H -0.08 1.45 -3.38", "H 0.29 -0.22 -3.81", "H -2.84 -1.73 -3.38", "H -2.90 -2.15 -1.67", "H -1.47 -2.55 -2.62"]}, "run_times": ["the ground state of a molecule in VASP, in PBEsol and then RPBE and then r²SCAN and then HSE06 (40 atoms): 701 s on 16 vCPUs (Intel Xeon).", "a core hole of a molecule in VASP, in PBEsol and then RPBE and then r²SCAN and then HSE06, 3 runs (40 atoms): 650 to 797 s each on 16 vCPUs (AMD EPYC, Intel Xeon)."]}